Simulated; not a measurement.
{"formula": "Ca2Ni4AlSi3", "space_group": "P-4m2", "property": "electric field gradients and quadrupole couplings", "method": {"name": "r²SCAN", "program": "our DFT code", "known_error": "In our tests on 74 crystals, 83 quadrupole couplings of various elements lay typically 10% from the measured ones, and within 25% four times in five, though small ones can be far off."}, "notes": ["The gradients are for atoms at rest. Vzz is the tensor's principal value of largest size. A coupling is the size of eQVzz/h, for the isotope's tabulated quadrupole moment Q (Stone, IAEA, INDC(NDS)-0833, 2021). A site's number counts its element's sites in the structure's order."], "caution": "Some of these results are doubtful; see the notes after them.", "values": {"sites": {"Ca": {"Vzz_1e21_V_per_m2": 1.2, "asymmetry": 0.43, "isotope": "43Ca", "quadrupole_coupling_size_MHz": 1.18, "highest_NQR_line_MHz": 0.248}, "Ni1": {"Vzz_1e21_V_per_m2": 0.29, "asymmetry": 0.0, "isotope": "61Ni", "quadrupole_coupling_size_MHz": 1.13, "highest_NQR_line_MHz": 0.564}, "Ni2": {"Vzz_1e21_V_per_m2": 0.57, "asymmetry": 0.0, "isotope": "61Ni", "quadrupole_coupling_size_MHz": 2.22, "highest_NQR_line_MHz": 1.11}, "Ni3": {"Vzz_1e21_V_per_m2": 2.16, "asymmetry": 0.81, "isotope": "61Ni", "quadrupole_coupling_size_MHz": 8.47, "highest_NQR_line_MHz": 4.68}, "Al": {"Vzz_1e21_V_per_m2": -1.15, "asymmetry": 0.0, "Vzz_axis": "along c", "isotope": "27Al", "quadrupole_coupling_size_MHz": 4.06, "highest_NQR_line_MHz": 1.22}, "Si1": {"Vzz_1e21_V_per_m2": -1.74, "asymmetry": 0.0}, "Si2": {"Vzz_1e21_V_per_m2": 0.25, "asymmetry": 0.99}}}, "structure": {"cell": {"a": 3.976, "c": 9.658}, "sites": [["Ca", "2g", 0, 0.5, 0.2453], ["Ni", "1a", 0, 0, 0], ["Ni", "1b", 0.5, 0.5, 0], ["Ni", "2g", 0, 0.5, 0.6366], ["Al", "1c", 0.5, 0.5, 0.5], ["Si", "1d", 0, 0, 0.5], ["Si", "2g", 0, 0.5, 0.8786]], "relaxed_in": "r²SCAN", "starting_structure": "a calculated one from the Alexandria database"}, "ground_state": {"method": "r²SCAN", "program": "our DFT code", "energy_above_hull_meV_per_atom": 36, "magnetic_order": "none"}, "notes_on_the_results": {"notes": ["By Löwdin's projections, Al's p orbital along the axis of Vzz holds 0.88 electrons, and the two across it 0.72 each on average. These counts move charge from anions to cations, so they compare only between sites with like neighbours, and to about 0.03 electron. In our tests an imbalance of under 0.2 electron followed the gradient poorly.", "The gradient at Ni1, Ni2 and Ni3 is less sure than the known error says. In our repeats of gradients over 0.3 × 10²¹ V/m² that passed our other checks, our DFT code's and VASP's sizes differed by over a quarter at 17 of 48 sites of Ni and 12 of 44 of Ir, against 4% of all others.", "At Ca, Ni1, Ni2, Ni3, Si1 and Si2, a coarser mesh of k-points may change the gradient by up to a quarter, or by 0.04 × 10²¹ V/m² where it is small.", "Where the asymmetry is near 1, Vzz's sign and axis say little."]}, "run_times": {"this_property": ["Our DFT code, r²SCAN single point with electric field gradients (10 atoms, 2,700 k-points): 45 s on 16 vCPUs (Intel Xeon).", "Our DFT code, r²SCAN single point with electric field gradients (10 atoms, 1,280 k-points): 86 s on 4 vCPUs (Intel Xeon).", "Our DFT code, r²SCAN single point (10 atoms, 588 k-points): 83 s on 4 vCPUs (Intel Xeon).", "Together these used 23 vCPU-minutes."]}}